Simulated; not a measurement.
{"formula": "CaZrGeO5", "space_group": "P-1", "property": "barrier to an ion's migration", "of": {"ion": "Ca", "charge": 2, "mechanism": "vacancy", "path": "the easiest"}, "method": {"name": "HSE06 in a supercell, on paths from nudged elastic bands in the learned potential PET-MAD", "program": "The DFT code, with UPET 0.3.1 and ASE 3.30 for the paths", "known_error": "In our tests on 21 barriers of charged defects in insulators, nearly all of them vacancies, HSE06 missed the measured one by 0.16 eV on average and was too low in 17, where r²SCAN missed by 0.13 eV."}, "notes": ["The barrier is the least energy, above the lowest form of one isolated vacancy, at which the hops that were found join into an endless path. The energy to make the vacancy, its binding to other defects, and zero-point motion are left out.", "The supercell has 64 atoms and repeats every 8.4 Å, with the crystal's lattice held. The vacancy is made by removing Ca²⁺, against a uniform background charge, so no polaron goes with it. The lattice is r²SCAN's, and HSE06's own could give another barrier. The potential has no notion of charge, so its own energies may be those of another charge.", "The potential's own figures come from structures that the learned potential PET-MAD relaxed and DFT didn't. The potential was trained on r²SCAN, and has no notion of charge.", "HSE06 samples the supercell's whole zone with one special k-point.", "The search follows a limited number of forms and hops, and can miss a lower path.", "Fixed settings of the search for hops, unless a run says otherwise: BFGS relaxes the defect's forms to 0.015 eV/Å or for 150 steps, whichever comes first. Each hop is first relaxed halfway along, in up to 5 of the roomiest ways past the atoms in between. Only hops that may bear on a barrier, and a few more, get a band, by one of those ways. Another way gets one only if its middle lies below that band's top, so a lower way can be missed. A band starts with 5 to 9 images between its ends, and has springs of 1 eV/Å² and the improved tangent. FIRE moves it to 0.3 eV/Å or for 25 steps, and then, with its top image climbing and looser limits for the others, to 0.04 eV/Å or for 80 steps. A band that passes a resting place is split there. A top image that hasn't settled is then moved on its own, by BFGS. A hop is given up if its ends relax to other places, if over 0.12 eV/Å is left on its top image, or if an atom jumps over 2.2 Å between images. In a larger cell BFGS relaxes each form and saddle to 0.01 eV/Å or for 110 steps, with a saddle kept from moving along its unstable mode, or along its band if none is found. It counts as lost there if its fastest atom's distance to one of its 4 nearest neighbours changes by over 0.3 Å. Any band still running 120 minutes into the search is stopped, and so is any relaxation at 180 minutes.", "Fixed settings of the denser bands in PET-MAD: up to 12 hops that still have no saddle, and may decide the easiest path or the barrier that was asked for, get such bands from two starts, and keep the lower. Those have 7 to 35 images between their ends, whatever number the run has set, and springs of 5 eV/Å². FIRE moves them whole for up to 250 steps, and only then do their top images climb, by BFGS. They are given up 220 minutes into the search, and in this potential the search's other two limits on time are 180 minutes longer than usual.", "Fixed settings of DFT's correction of a hop: it takes up to 10 quasi-Newton steps, which start from the potential's force constants and move no atom over 0.2 Å. They end once the next is predicted to change the energy by under 0.02 eV, or 0.06 after the last that is allowed, and that change is added. A saddle whose first forces reach 0.15 eV/Å (rms) is also tested by a step off it, if any step is left. HSE06 takes its own such steps after the semilocal functional's, from that one's geometry and force constants wherever it has settled the cell.", "The remaining notes are on the crystal's structure and ground state.", "The gap in r²SCAN is typically 20 to 30% too narrow, by our tests."], "caution": "Some of these results are doubtful; see the notes after them.", "values": {"barrier_eV": 2.12, "path_crosses_the_crystal": "along a", "hops_calculated_in_DFT": [{"between": "two Ca sites", "length_Å": 3.98, "saddle_above_the_lowest_form_eV": 1.66}, {"between": "two Ca sites", "length_Å": 4.22, "saddle_above_the_lowest_form_eV": 2.12}, {"between": "two Ca sites", "length_Å": 4.58, "saddle_above_the_lowest_form_eV": 2.26}], "neighbours_of_the_moving_ion": {"at_the_limiting_saddle": "4 O at 2.14 to 2.44 Å, 1 more O at 2.63 Å and 2 Ge at 2.67 to 3.12 Å", "nearest_other_atom_there": "Zr at 3.26 Å", "nearest_O_there_had_they_not_moved": "1.54 to 2.78 Å", "nearest_O_when_it_is_on_its_lattice_site": "6 at 2.27 to 2.61 Å"}, "by_the_learned_potential_alone": {"barrier_without_size_correction_eV": 1.97, "energies_along_the_limiting_hop_without_size_correction_eV": [0.0, 0.22, 0.79, 1.54, 1.97, 1.66, 0.79, 0.2, 0.0], "limiting_hop_bows_by_Å": 0.5}}, "structure": {"cell": {"a": 5.579, "b": 5.79, "c": 7.469, "alpha": 104.42, "beta": 101.78, "gamma": 107.29}, "sites": [["Ca", "2i", 0.3462, 0.6811, 0.2052], ["Zr", "1a", 0, 0, 0], ["Zr", "1b", 0, 0, 0.5], ["Ge", "2i", 0.3148, 0.6747, 0.7508], ["O", "2i", 0.0734, 0.6627, 0.8728], ["O", "2i", 0.1028, 0.9303, 0.2509], ["O", "2i", 0.2829, 0.3748, 0.6045], ["O", "2i", 0.3112, 0.891, 0.6251], ["O", "2i", 0.3975, 0.2459, 0.0567]], "relaxed_in": "r²SCAN", "starting_structure": "a calculated one from the Materials Project"}, "ground_state": {"method": "r²SCAN", "program": "dft", "energy_above_hull_meV_per_atom": 10, "magnetic_order": "none"}, "notes_on_the_results": {"notes": ["The barrier isn't corrected for the strain between the defect and its periodic copies, which is often worth 0.1 eV. The potential's correction, from a cell of 320 atoms (16.1 Å), wasn't applied, since its energies shift there against each other by up to 1.14 eV, which is more than strain would explain, so the cell's size may matter more than usual. With the larger cell's energies, the potential's own barrier would go from 1.97 to 2.07 eV. No elastic band was run there, and its forms and saddles were only relaxed again, so one of them may have turned into another. By a sum over point charges, the charge's interaction with its copies makes the barrier too high by about 1.0 eV divided by the static permittivity, which wasn't calculated.", "For comparison, r²SCAN by the DFT code puts the limiting saddle 2.18 eV above the same form of the vacancy, in the same supercell, where HSE06 has 2.12.", "On the vacancy as r²SCAN had relaxed it, HSE06 found forces of 0.12 eV/Å (rms), and took 1 step, which moved atoms by up to 0.05 Å. On the saddle as r²SCAN had relaxed it, HSE06 found forces of 0.17 eV/Å (rms), and took 1 step, which moved atoms by up to 0.07 Å.", "Of 7 candidate hops, the potential has a finished band for 6. The search dropped 1 of the 7 beforehand, for lying over about 5 eV halfway or for sliding to another resting place. With no correction for the cell's size, it has the limiting hop's top at 1.97 eV. The lowest hops that this calculation left to the potential are one of 5.51 Å, with its top at 2.90 eV; one of 5.58 Å along a, at 3.40 eV; one of 5.79 Å along b, at 3.70 eV by a path that bows 2.9 Å.", "HSE06's barrier was sought only for the easiest path. In the semilocal functional, the easiest path takes 2.18 eV, and joining hops into one network in all three directions takes 2.94 eV, by a calculation that rests partly on structures which only the potential relaxed. The search tries no hop longer than 5.9 Å, and the 2.94 eV hop is nearly that long, so it may have missed a lower path.", "In the supercell the potential has 1.65 eV for the saddle that limits its own easiest path, and on the same structures, with no atom moved, a second potential, PET-OMat, has 1.77 eV."]}, "run_times": {"this_property": ["HSE06 single point, 11 runs: from 12 s (16 atoms, 18 k-points) to 39 s (63 atoms, 1 k-point, charged cell) on 16 vCPUs (AMD EPYC), summing to 5.5 min.", "r²SCAN single point, 12 runs: from 7 s (16 atoms, 18 k-points) to 17 s (63 atoms, 1 k-point, charged cell) on 4 vCPUs (AMD EPYC), summing to 3.0 min.", "The learned potential PET-MAD, relaxations and nudged elastic bands for a vacancy's hops, then single points of the smaller cell in PET-OMat (63 atoms, at least 6 paths, minima and saddles relaxed again with 319 atoms): 13 min on 16 vCPUs (AMD EPYC).", "The learned potential PET-MAD, finite-difference Hessian to precondition DFT's steps, 4 runs (63 atoms): 71 to 81 s each on 4 vCPUs (AMD EPYC), summing to 5.0 min.", "Together these used 5.5 vCPU-hours."]}}